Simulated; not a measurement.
{"subject": "MgZnO₂ with Cl on 3.12% of the O sites (1.3×10²¹ cm⁻³)", "series": ["Dopants on 3.12% of the O sites of MgZnO₂ (1.3×10²¹ cm⁻³)", "Cl on O in MgZnO₂"], "host": {"name": "MgZnO₂", "space_group": "Pmc2_1", "conventional_vectors_ang": {"a": [-3.265, 0.0, 0.0], "b": [0.0, 5.614, 0.0], "c": [0.0, 0.0, -5.153]}, "about": "Its lattice was relaxed beforehand in our DFT code, with r²SCAN. It's an ordered model of an alloy whose real crystals are usually disordered.", "conduction_edge_at": "Γ", "valence_edge_at": "Γ"}, "cell": {"about": "One neutral dopant in a periodic cell with the undoped lattice, so the dopants form an ordered array, all of them substitutional, with no pairs, clusters or compensating defects. It doesn't show whether so much can be dissolved, or how much of it would be active in a real sample. In particular, one neutral dopant can't form a negative DX centre by taking another's electron.", "formula": "Mg16Zn16O31Cl", "nearest_dopants_apart_ang": 10.0, "vectors_ang": [[6.529, 5.614, 5.153], [-6.529, -5.614, 5.153], [6.529, -5.614, -5.153]]}, "structure": {"method": "r²SCAN in VASP 6.6.1 (our patched build), on a k-mesh of 3×3×3, through Γ, with our own optimiser. PBEsol first relaxed 12 starts with no symmetry in a cell of 64 atoms: the dopant on each of the 2 distinct sites, and on the best one or two, with its neighbours moved out or in, with a bond broken in either of two ways, and shaken. r²SCAN then relaxed the lowest few there, each with the symmetry that it nearly had, and the best once more with no symmetry and a bond stretched. A form with less symmetry is taken only if it's lower by about 0.03 eV. In r²SCAN, a dopant whose valence differs from the replaced atom's began with a moment, and unless one is given lost it, or was lower without it. A hybrid's own relaxation, which wasn't run, might trap a carrier that this leaves free.", "site": "O 2a, beside 2 Mg and 2 Zn", "point_group": "m", "keeps_the_site's_symmetry": true, "dopant's_move_ang": 0.11, "bonds_ang": ["Zn 2.382", "Zn 2.382", "Mg 2.387", "Mg 2.495"], "the_replaced_atom's_bonds_ang": ["Mg 1.967", "Mg 1.973", "Zn 1.983", "Zn 1.983"], "atoms_near_the_dopant_ang": ["Cl 0.000 0.000 0.000", "Zn 1.929 1.107 -0.852", "Zn -1.929 1.107 -0.852", "Mg 0.000 -2.220 -0.876", "Mg 0.000 0.016 2.495", "O -1.681 0.960 2.521", "O 1.681 0.960 2.521", "O 0.000 -1.918 2.571", "O 1.651 -2.842 -0.126", "O -1.651 -2.841 -0.126", "O 3.293 -0.020 -0.101", "O -3.293 -0.020 -0.101", "O 1.661 2.864 -0.127", "O -1.661 2.864 -0.127", "O 0.000 -1.856 -2.784", "O 1.636 0.932 -2.767", "O -1.636 0.932 -2.767", "Mg 0.000 0.026 -3.378", "Zn -1.618 -2.808 1.870", "Zn 1.618 -2.808 1.870", "Zn -1.635 2.815 1.873", "Zn 1.635 2.815 1.873", "Mg -3.262 0.029 1.868", "Mg 3.262 0.029 1.868", "Mg 0.000 3.729 -0.697", "Mg 3.256 -1.887 -0.701", "Mg -3.256 -1.887 -0.701"], "other_forms": [{"energy_over_it_eV": 0.23, "site": "O 2b, beside 2 Mg and 2 Zn", "point_group": "m", "keeps_the_site's_symmetry": true, "dopant's_move_ang": 0.07, "bonds_ang": ["Mg 2.358", "Mg 2.358", "Zn 2.371", "Zn 2.430"]}], "notes": ["Another site or form lies close, and the other methods might prefer it."]}, "lattice_strain": {"method": "r²SCAN in VASP 6.6.1 (our patched build): the doped cell's stress, less the undoped cell's and corrected for the plane waves' cutoff and the forces left on its atoms, over the host's stiffness. This is the strain that would free the cell, to first order, averaged over the dopant's orientations. It includes the free carriers' own effect. The bands below are at the undoped lattice, and the gap's further change is the undoped host's under this strain, in r²SCAN.", "known_error": "Against measured lattices, for 17 dopants in Si, Ge, diamond, GaAs, GaSb and two oxides, the median error in the strain over the dopants' density was 0.25 Å³, or 9%, with every sign right, which passed our check. In those oxides, Nb's in SrTiO₃ was 1% too large, and Sn's in In₂O₃ 37% too small. It has no layered host.", "mean_linear_strain_percent": 0.775, "by_axis_percent": {"along a": 0.739, "along b": 0.943, "along c": 0.644}, "linear_strain_over_the_dopants'_density_ang3": 5.86, "gap's_further_change_eV": -0.074}, "bands": {"method": "Each method is a self-consistent run in VASP 6.6.1 (our patched build) on the structure above, with a Gaussian smearing of 0.08 eV and no spin–orbit coupling. Our own script unfolds its orbitals by projecting them on the host's Bloch states. A doped cell's band edge is where most of the weight of the host's edge state has gone, so the dopant's own states may lie in the gap beyond it. Where the dopant splits degenerate states, an edge or valley is the mean of those that fold onto one k-point of the cell. Changes are from the same cell with no dopant, and an edge's own shift is against the mean potential at the cores of the host's atoms beyond the dopant's neighbours. A share on an atom is that of the weight within all the atoms' spheres. Carriers count as free where over half of their orbital (or 35%, if that gives a whole number of them) lies on the host's few states nearest the edge, or nearly all on its nearest dozen, and the edge itself holds some. Two filled orbitals that share one such state evenly count as one. The plane waves reach 430 eV, with the PAW files Cl_GW, Mg_GW, O_GW and Zn_GW. The undoped host's Fermi surface for that many carriers comes from fine k-meshes of its primitive cell, in the same method, at 0 K, and gives the rigid bands' values. The unfolded band's shift and slope at one pair of k-points then give the values with the dopant, and those with the same carriers in a uniform background in its place. Those points lie away from the array's Bragg planes, on HSE06's surface for the nearest of 0.5, 1, 2 or 3 carriers in the cell. An ordered array also slows an orbital just by mixing in the host's states that it folds nearby, as a random alloy wouldn't. So the slope is divided by that which the same mixture of up to 14 of the nearest would have in the rigid bands. The Fermi level and the edges keep the array's repulsion between those states, except among nearly level ones, whose mean is taken. The optical mass is ne²/ε₀ωp², with ωp unscreened, so a measured plasma edge lies lower by about √ε∞. It has no enhancement by phonons. None of these functionals has the carriers' dynamical screening, which narrows a real doped crystal's gap, and only the hybrid has part of their exchange. The absorption edge is the lowest vertical transition that the carriers don't block, whether or not it's allowed, with no excitons or band tails. The band that holds no carriers is taken to shift as its edge does. The array folds host states near the conduction edge onto each other, and the dopant's self-consistent potential mixes them. The scattering potential is the root-mean-square matrix element between those that first become nearly level, about 1.26 eV from the edge and 0.74 Å⁻¹ apart, times the cell's volume. Where a second band is nearly level at the same wavevector, the mean includes the element with it too, which may be zero by symmetry. In the Born approximation the rate of scattering between them goes as its square. It isn't a mobility, and says nothing of scattering between other states. It's left out where the dopant mixes them strongly with further levels.", "known_error": "The masses missed our check against measured plasma energies: for 10 pairs of host and dopant, HSE06's median error was 32%, and the meta-GGAs' 19 to 34%. In HSE06, Mo in In₂O₃ got no mass, and counts as a miss. P in Ge was within 1%, Sn in In₂O₃ about 10% too light, C in GaAs 45% too heavy, and Nb in SrTiO₃ 65% too light. Two labs' masses for Al in ZnO themselves differ by a factor of 1.8. The rise of the absorption edge, or of the Fermi level over the valence edge, missed our check: for 10 donors in oxides and GaN, HSE06's was always above the measured one, by a median of 0.24 eV, or 82%, and the meta-GGAs' by 0.23 to 0.29 eV. It had the right order in 39 of the 41 pairs of one lab's samples that differ by over 0.05 eV. The gap's narrowing by carriers missed our check: for Si in β-Ga₂O₃ and Zn in GaAs, HSE06 gave only about 12% of that inferred from measurements, and the meta-GGAs about 5%. In our tests on F in ZnO and Al in Si, a cutoff of 620 eV with finer grids moved the meta-GGAs' change of gap, Fermi level and mass by at most 1%. For Al in 54 atoms of Si, a finer k-mesh moved HSE06's by 3%, 1% and under 1%. The array's shape matters. For 147 dopants in two shapes of cell, scaled to one concentration, r²SCAN's change of gap differed by a median of 0.012 eV (28% of it), and for one in ten by over 0.04 eV, or more than its own size. Between two shapes of cell, for 120 donors and acceptors in r²SCAN, the dopant's effect on the Fermi level differed by a median of 0.006 eV (2% of its depth), and for one in ten by over 0.04 eV (9%). Its effect on the mass differed by under 4% of the mass for nine in ten.", "HSE06, a screened hybrid": {"k_mesh": "2×2×2, shifted off Γ", "spin": "It was run without spin.", "outcome": "Each dopant gives 1 free electron to the host's conduction band, or 1.3×10²¹ cm⁻³.", "undoped_gap_eV": 3.844, "gap_change_eV": -0.075, "conduction_edge": {"shift_eV": -0.132, "weight_kept_percent": 98, "on_the_dopant_percent": 1.6}, "valence_edge": {"shift_eV": -0.057, "weight_kept_percent": 93, "on_the_dopant_percent": 0.5}, "free_electrons": {"with_the_dopant": {"fermi_level_above_the_conduction_edge_eV": 1.119, "fermi_level_above_the_valence_edge_eV": 4.887, "absorption_edge's_rise_eV": 1.056, "optical_mass_in_electron_masses": 0.48, "unscreened_plasma_energy_eV": 1.95}, "undoped_in_a_uniform_background": {"gap_change_eV": -0.164, "fermi_level_above_the_conduction_edge_eV": 1.144, "absorption_edge's_rise_eV": 0.993, "optical_mass_in_electron_masses": 0.473, "unscreened_plasma_energy_eV": 1.96}, "undoped_with_rigid_bands": {"fermi_level_above_the_conduction_edge_eV": 1.103, "absorption_edge's_rise_eV": 1.116, "optical_mass_in_electron_masses": 0.488, "optical_mass_by_axis": {"along a": 0.479, "along b": 0.496, "along c": 0.488}, "unscreened_plasma_energy_eV": 1.93, "states_at_the_fermi_level_per_eV_cm3": 2.2e+21}}, "band_at_the_fermi_surface": {"slope_over_the_undoped_band's": 1.02, "with_only_the_seven_nearest_put_down_to_the_array": 1.01, "with_the_array's_own_slowing": 1.01, "weight_kept_percent": 98, "on_the_dopant_percent": 1.8, "mostly_in_its_shell": "s", "on_the_replaced_atom_when_undoped_percent": 2.0}, "scattering_potential_for_electrons_eV_ang3": 14.0}, "r²SCAN, a meta-GGA": {"k_mesh": "3×3×3, through Γ", "spin": "It was run without spin.", "outcome": "Each dopant gives 1 free electron to the host's conduction band, or 1.3×10²¹ cm⁻³.", "undoped_gap_eV": 2.658, "gap_change_eV": 0.054, "conduction_edge": {"shift_eV": 0.007, "weight_kept_percent": 98, "on_the_dopant_percent": 1.5}, "valence_edge": {"shift_eV": -0.047, "weight_kept_percent": 92, "on_the_dopant_percent": 0.4}, "free_electrons": {"with_the_dopant": {"fermi_level_above_the_conduction_edge_eV": 1.074, "fermi_level_above_the_valence_edge_eV": 3.786, "absorption_edge's_rise_eV": 1.138, "optical_mass_in_electron_masses": 0.511, "unscreened_plasma_energy_eV": 1.89}, "undoped_in_a_uniform_background": {"gap_change_eV": -0.03, "fermi_level_above_the_conduction_edge_eV": 1.101, "absorption_edge's_rise_eV": 1.082, "optical_mass_in_electron_masses": 0.504, "unscreened_plasma_energy_eV": 1.9}, "undoped_with_rigid_bands": {"fermi_level_above_the_conduction_edge_eV": 1.096, "absorption_edge's_rise_eV": 1.106, "optical_mass_in_electron_masses": 0.505, "optical_mass_by_axis": {"along a": 0.496, "along b": 0.516, "along c": 0.505}, "unscreened_plasma_energy_eV": 1.9, "states_at_the_fermi_level_per_eV_cm3": 2.3e+21}, "rigid_bands'_change_with_spin_orbit_coupling": {"fermi_level's_depth_eV": 0.0, "optical_mass_percent": 0}}, "band_at_the_fermi_surface": {"slope_over_the_undoped_band's": 0.99, "with_only_the_seven_nearest_put_down_to_the_array": 0.99, "with_the_array's_own_slowing": 0.98, "weight_kept_percent": 98, "on_the_dopant_percent": 1.7, "mostly_in_its_shell": "p", "on_the_replaced_atom_when_undoped_percent": 2.1}, "scattering_potential_for_electrons_eV_ang3": 17.0}, "TASK, a meta-GGA made for band gaps": {"k_mesh": "3×3×3, through Γ", "spin": "It was run without spin.", "outcome": "Each dopant gives 1 free electron to the host's conduction band, or 1.3×10²¹ cm⁻³.", "undoped_gap_eV": 3.779, "gap_change_eV": -0.014, "conduction_edge": {"shift_eV": -0.056, "weight_kept_percent": 98, "on_the_dopant_percent": 1.5}, "valence_edge": {"shift_eV": -0.042, "weight_kept_percent": 92, "on_the_dopant_percent": 0.3}, "free_electrons": {"with_the_dopant": {"fermi_level_above_the_conduction_edge_eV": 1.002, "fermi_level_above_the_valence_edge_eV": 4.767, "absorption_edge's_rise_eV": 0.997, "optical_mass_in_electron_masses": 0.521, "unscreened_plasma_energy_eV": 1.87}, "undoped_in_a_uniform_background": {"gap_change_eV": -0.095, "fermi_level_above_the_conduction_edge_eV": 1.032, "absorption_edge's_rise_eV": 0.945, "optical_mass_in_electron_masses": 0.511, "unscreened_plasma_energy_eV": 1.89}, "undoped_with_rigid_bands": {"fermi_level_above_the_conduction_edge_eV": 1.021, "absorption_edge's_rise_eV": 1.029, "optical_mass_in_electron_masses": 0.515, "optical_mass_by_axis": {"along a": 0.502, "along b": 0.531, "along c": 0.513}, "unscreened_plasma_energy_eV": 1.88, "states_at_the_fermi_level_per_eV_cm3": 2.3e+21}}, "band_at_the_fermi_surface": {"slope_over_the_undoped_band's": 0.99, "with_only_the_seven_nearest_put_down_to_the_array": 0.98, "with_the_array's_own_slowing": 0.98, "weight_kept_percent": 97, "on_the_dopant_percent": 1.6, "mostly_in_its_shell": "p", "on_the_replaced_atom_when_undoped_percent": 2.1}, "scattering_potential_for_electrons_eV_ang3": 21.0}, "LAK, a meta-GGA made for gaps and bonding": {"k_mesh": "3×3×3, through Γ", "spin": "It was run without spin.", "outcome": "Each dopant gives 1 free electron to the host's conduction band, or 1.3×10²¹ cm⁻³.", "undoped_gap_eV": 2.852, "gap_change_eV": 0.072, "conduction_edge": {"shift_eV": 0.025, "weight_kept_percent": 98, "on_the_dopant_percent": 1.5}, "valence_edge": {"shift_eV": -0.048, "weight_kept_percent": 92, "on_the_dopant_percent": 0.3}, "free_electrons": {"with_the_dopant": {"fermi_level_above_the_conduction_edge_eV": 1.06, "fermi_level_above_the_valence_edge_eV": 3.984, "absorption_edge's_rise_eV": 1.14, "optical_mass_in_electron_masses": 0.511, "unscreened_plasma_energy_eV": 1.89}, "undoped_in_a_uniform_background": {"gap_change_eV": -0.011, "fermi_level_above_the_conduction_edge_eV": 1.086, "absorption_edge's_rise_eV": 1.083, "optical_mass_in_electron_masses": 0.504, "unscreened_plasma_energy_eV": 1.9}, "undoped_with_rigid_bands": {"fermi_level_above_the_conduction_edge_eV": 1.084, "absorption_edge's_rise_eV": 1.092, "optical_mass_in_electron_masses": 0.505, "optical_mass_by_axis": {"along a": 0.496, "along b": 0.513, "along c": 0.505}, "unscreened_plasma_energy_eV": 1.9, "states_at_the_fermi_level_per_eV_cm3": 2.3e+21}}, "band_at_the_fermi_surface": {"slope_over_the_undoped_band's": 0.99, "with_only_the_seven_nearest_put_down_to_the_array": 0.98, "with_the_array's_own_slowing": 0.98, "weight_kept_percent": 98, "on_the_dopant_percent": 1.6, "mostly_in_its_shell": "p", "on_the_replaced_atom_when_undoped_percent": 2.0}, "scattering_potential_for_electrons_eV_ang3": 17.0}, "agreement": "The methods agree on the number of free carriers. At the undoped lattice the gap narrows in HSE06 and TASK, and widens in r²SCAN and LAK. Against the rigid bands', the optical mass changes by no more than 8% in HSE06, r²SCAN, TASK and LAK."}, "repeat_in_a_second_code": {"method": "This case was drawn to be run in PBEsol in both VASP and Quantum ESPRESSO 7.5 (PseudoDojo's norm-conserving potentials, at 90 Ry), on the same structure and k-points. That tests the programs and potentials, and not the functional or our unfolding, since both take VASP's weights. Nor are these strains predictions, as the atoms aren't at rest in PBEsol.", "gap_change_eV": {"VASP": 0.051, "Quantum ESPRESSO": 0.051, "difference_percent": 0}, "conduction_band's_slope_over_the_undoped_one's": {"VASP": 0.99, "Quantum ESPRESSO": 0.99, "difference_percent": 0}, "scattering_potential_for_electrons_eV_ang3": {"VASP": 15, "Quantum ESPRESSO": 15, "difference_percent": 0}, "linear_strain_over_the_dopants'_density_ang3": {"VASP": 5.51, "Quantum ESPRESSO": 5.49, "difference_percent": 0}}, "run_times": ["PBEsol bands of the doped cell in Quantum ESPRESSO (64 atoms): 815 s on 32 vCPUs (AMD EPYC).", "PBEsol bands of the undoped cell in Quantum ESPRESSO (64 atoms): 798 s on 32 vCPUs (AMD EPYC)."]}